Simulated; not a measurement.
{"series": "addition to dangling bonds, as the face changes (reaction: GeH₂(g) → GeH₂*; crystal: Si; cover of the other sites: H; site's atoms: Ge and Ge)", "what_changes": "the face", "about": "These values are gathered from the members' own records, and the series may have further members that aren't given here. A pair of members is compared in the methods that have both. The methods disagree on it if two put it in opposite orders, each by more than any stated margin, and it's otherwise too close to tell if one is within that margin. Signs are counted likewise. A percentage is null where the mean size is within the margin. Agreement between methods doesn't show that they're right.", "quantities": [{"quantity": "the largest rise on the whole way from the reactants to the products, any desorption included, in eV", "methods_and_checks": ["Plane-wave PAW DFT on slabs in the DFT code, with no zero-point terms. A learned potential proposed the structures, r²SCAN+rVV10 converged them, and any other method is a single point on those. This sort of step missed our check against measurements. Against the measured activation energy of acetylene's sticking on Si(001), with zero-point terms added and the lowest of our mechanisms, r²SCAN+rVV10 was 0.50 eV too low (311% of its size). On the same structures the error was 0.48 eV (302%) in HSE06-D3(BJ), 0.41 eV (255%) in rev-vdW-DF2, 0.01 eV (6%) in RPBE. An apparent activation energy of sticking is only a rough measure of the saddle's energy from the gas. RPBE has no dispersion term, so can put a state that dispersion binds, as it does a large adsorbed molecule, far too high. The methods' agreement is therefore also counted without it. A value “on a cluster” is a hybrid's on the slab, corrected to the named method on a cluster that is cut from it, and so isn't independent of that hybrid's."], "members": [{"member": "(001)-2×1, at the two atoms of one dimer (bare Ge and bare Ge)", "note": "No saddle was found.", "r²SCAN+rVV10": 0.0}, {"member": "(110), at two bonded surface atoms (bare Ge and bare Ge)", "note": "No saddle was found.", "r²SCAN+rVV10": 0.0}]}, {"quantity": "the reaction energy, in eV", "methods_and_checks": ["Plane-wave PAW DFT on slabs in the DFT code, with no zero-point terms. A learned potential proposed the structures, r²SCAN+rVV10 converged them, and any other method is a single point on those. This sort of step missed our check against measurements. Against the measured activation energy of acetylene's sticking on Si(001), with zero-point terms added and the lowest of our mechanisms, r²SCAN+rVV10 was 0.50 eV too low (311% of its size). On the same structures the error was 0.48 eV (302%) in HSE06-D3(BJ), 0.41 eV (255%) in rev-vdW-DF2, 0.01 eV (6%) in RPBE. An apparent activation energy of sticking is only a rough measure of the saddle's energy from the gas. RPBE has no dispersion term, so can put a state that dispersion binds, as it does a large adsorbed molecule, far too high. The methods' agreement is therefore also counted without it. A value “on a cluster” is a hybrid's on the slab, corrected to the named method on a cluster that is cut from it, and so isn't independent of that hybrid's."], "members": [{"member": "(001)-2×1, at the two atoms of one dimer (bare Ge and bare Ge)", "r²SCAN+rVV10": -2.84, "CCSD(T) on a cluster": -2.72, "HSE06-D3(BJ)": -2.78, "rev-vdW-DF2": -2.32, "RPBE": -1.9, "ωB97M-V": -2.54}, {"member": "(110), at two bonded surface atoms (bare Ge and bare Ge)", "r²SCAN+rVV10": -2.4, "CCSD(T) on a cluster": -2.3, "HSE06-D3(BJ)": -2.36, "rev-vdW-DF2": -1.88, "RPBE": -1.43, "ωB97M-V on a cluster": -2.12}], "agreement": {"margin": 0.03, "all methods but CCSD(T) on a cluster and RPBE and ωB97M-V on a cluster": {"on_each_member's_sign": {"agree": 2, "disagree": 0}, "on_each_pair's_order": {"agree": 1, "disagree": 0}}, "all methods": {"on_each_member's_sign": {"agree": 2, "disagree": 0}, "on_each_pair's_order": {"agree": 1, "disagree": 0}}, "HSE06-D3(BJ) against r²SCAN+rVV10": {"on_each_member's_sign": {"agree": 2, "disagree": 0}, "on_each_pair's_order": {"agree": 1, "disagree": 0}, "mean_difference": 0.05, "mean_absolute_difference_as_percent_of_the_mean_size": 1.9, "mean_absolute_difference_in_changes_between_members_as_percent_of_their_mean_size": 4.5}, "rev-vdW-DF2 against r²SCAN+rVV10": {"on_each_member's_sign": {"agree": 2, "disagree": 0}, "on_each_pair's_order": {"agree": 1, "disagree": 0}, "mean_difference": 0.52, "mean_absolute_difference_as_percent_of_the_mean_size": 19.8, "mean_absolute_difference_in_changes_between_members_as_percent_of_their_mean_size": 0.0}, "CCSD(T) on a cluster against r²SCAN+rVV10": {"on_each_member's_sign": {"agree": 2, "disagree": 0}, "on_each_pair's_order": {"agree": 1, "disagree": 0}, "mean_difference": 0.11, "mean_absolute_difference_as_percent_of_the_mean_size": 4.2, "mean_absolute_difference_in_changes_between_members_as_percent_of_their_mean_size": 4.5}, "RPBE against r²SCAN+rVV10": {"on_each_member's_sign": {"agree": 2, "disagree": 0}, "on_each_pair's_order": {"agree": 1, "disagree": 0}, "mean_difference": 0.955, "mean_absolute_difference_as_percent_of_the_mean_size": 36.5, "mean_absolute_difference_in_changes_between_members_as_percent_of_their_mean_size": 6.8}}}]}